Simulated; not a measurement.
{"formula": "Rb8Pt3O8", "space_group": "C2/m", "property": "electric field gradients and quadrupole couplings", "method": {"name": "r²SCAN+rVV10", "program": "dft", "known_error": "In our tests on 74 crystals, none a known magnet or with a U, 83 quadrupole couplings lay typically 10% from the measured ones, but small ones can be far off, and in four salts with nearly degenerate d orbitals Fe's Mössbauer splittings were mostly 1.6 to 3 times too large."}, "notes": ["The gradients are for atoms at rest. Vzz is the tensor's principal value of largest size. A coupling is the size of eQVzz/h, for the isotope's tabulated quadrupole moment Q (Stone, IAEA, INDC(NDS)-0833, 2021). A site's number counts its element's sites in the structure's order.", "Spin–orbit coupling is left out, which can move the gradients at and beside Pt. In our tests it moved some heavy elements' by next to nothing, and Bi's in Bi₂Se₃ by over half.", "The gradients are those of the magnetic state, whose order, uneven filling of the orbitals or slight distortion can give a site a gradient or an asymmetry that the structure's symmetry forbids. Where it makes a site's atoms differ, the largest is given. An NQR line leaves out the hyperfine field of that order, which would split it.", "The remaining notes are on the crystal's structure and ground state.", "The ground state's band edges weren't searched for again with spin–orbit coupling, so its gap with that may be too wide. The ground state's two gaps alone don't show whether spin–orbit coupling has inverted the bands.", "Without a U, the gap in r²SCAN+rVV10 of a compound with moments on an open d shell can be several times too narrow.", "With spin–orbit coupling a gap in r²SCAN+rVV10 is usually too narrow, unless the bands are inverted, so it needn't be nearer the real one than the gap without.", "The magnetic orders were compared without spin–orbit coupling, which is strong on Pt, and can change which is lowest.", "r²SCAN+rVV10 can choose the wrong magnetic order, or give one to a crystal that really has none."], "caution": "Some of these results are doubtful; see the notes after them.", "values": {"sites": {"Rb1": {"Vzz_1e21_V_per_m2": -6.53, "asymmetry": 0.72, "Vzz_axis": "along b (towards a neighbouring O)", "isotope": "87Rb", "quadrupole_coupling_size_MHz": 21.1, "highest_NQR_line_MHz": 11.4}, "Rb2": {"Vzz_1e21_V_per_m2": 7.35, "asymmetry": 0.11, "Vzz_axis": "at 40° to its shortest bond (to O)", "isotope": "87Rb", "quadrupole_coupling_size_MHz": 23.7, "highest_NQR_line_MHz": 11.9}, "Rb3": {"Vzz_1e21_V_per_m2": 8.9, "asymmetry": 0.4, "Vzz_axis": "at 78° to its shortest bond (to O)", "isotope": "87Rb", "quadrupole_coupling_size_MHz": 28.7, "highest_NQR_line_MHz": 14.7}, "Rb4": {"Vzz_1e21_V_per_m2": 4.22, "asymmetry": 0.59, "Vzz_axis": "at 71° to its shortest bond (to O)", "isotope": "87Rb", "quadrupole_coupling_size_MHz": 13.6, "highest_NQR_line_MHz": 7.2}, "Pt1": {"Vzz_1e21_V_per_m2": null}, "Pt2": {"Vzz_1e21_V_per_m2": null}, "O1": {"Vzz_1e21_V_per_m2": -0.25, "asymmetry": 0.11, "isotope": "17O", "quadrupole_coupling_size_MHz": 0.155, "highest_NQR_line_MHz": 0.046}, "O2": {"Vzz_1e21_V_per_m2": 13.2, "asymmetry": 0.74, "isotope": "17O", "quadrupole_coupling_size_MHz": 8.18, "highest_NQR_line_MHz": 2.26}, "O3": {"Vzz_1e21_V_per_m2": 14.5, "asymmetry": 0.66, "isotope": "17O", "quadrupole_coupling_size_MHz": 8.95, "highest_NQR_line_MHz": 2.51}, "O4": {"Vzz_1e21_V_per_m2": -11.7, "asymmetry": 0.16, "isotope": "17O", "quadrupole_coupling_size_MHz": 7.24, "highest_NQR_line_MHz": 2.16}}}, "structure": {"cell": {"a": 19.984, "b": 5.709, "c": 8.04, "beta": 104.36}, "sites": [["Rb", "4i", 0.1067, 0, 0.4541], ["Rb", "4i", 0.1706, 0, 0.9556], ["Rb", "4i", 0.3005, 0, 0.729], ["Rb", "4i", 0.4764, 0, 0.251], ["Pt", "2a", 0, 0, 0], ["Pt", "4i", 0.317, 0, 0.3192], ["O", "4i", 0.023, 0, 0.7921], ["O", "4i", 0.2201, 0, 0.3052], ["O", "4i", 0.3138, 0, 0.0811], ["O", "4i", 0.3963, 0, 0.5073]], "relaxed_in": "r²SCAN+rVV10", "starting_structure": "a calculated one from the Alexandria database"}, "ground_state": {"method": "r²SCAN+rVV10", "program": "dft", "energy_above_hull_meV_per_atom": 79, "magnetic_order": "antiferromagnetic"}, "notes_on_the_results": {"notes": ["In 10²¹ V/m², Vzz comes out as −49.7 (asymmetry 0.07) at Pt1 and +46.6 (asymmetry 0.10) at Pt2. That isn't given as a value, since it's what is left of large parts that cancel, on which our codes have disagreed."]}, "run_times": {"this_property": ["r²SCAN+rVV10 single point with electric field gradients (38 atoms, 60 k-points, spin-polarised): 2.5 min on 16 vCPUs (Intel Xeon)."]}}